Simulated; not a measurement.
{"formula": "Ta3Te2Se4", "space_group": "P3m1", "property": "plasma frequency and Fermi velocity", "method": {"name": "r²SCAN+rVV10", "program": "The DFT code and BoltzTraP2 26.3.1", "known_error": "In our tests on 28 metals, its plasma frequencies missed the measured ones by 13% in the median and were mostly too high, most of all in the magnets Fe and FeSn, at 1.7 and 2.6 times the measured."}, "notes": ["BoltzTraP2 interpolated the bands from 3344 irreducible k-points. The sums over the Fermi surface are at 300 K, without spin–orbit coupling. The plasma frequency is Drude's, unscreened. All electrons are taken to have one mean free path λ, which isn't calculated. Correlations that make electrons heavier are left out.", "These are the figures of the magnetic order that is given, and can change much with that order.", "The remaining notes are on the crystal's structure and ground state.", "The magnetic orders were compared without spin–orbit coupling, which is strong on Ta, and can change which is lowest.", "r²SCAN+rVV10 can give a metal moments that are too large, or that the real one lacks, and can choose the wrong order."], "caution": "Some of these results are doubtful; see the notes after them.", "structure": {"cell": {"a": 3.521, "c": 20.744}, "sites": [["Ta", "1a", 0, 0, 0], ["Ta", "1a", 0, 0, 0.3592], ["Ta", "1b", "1/3", "2/3", 0.6705], ["Te", "1b", "1/3", "2/3", 0.0909], ["Te", "1b", "1/3", "2/3", 0.9093], ["Se", "1a", 0, 0, 0.5913], ["Se", "1a", 0, 0, 0.7499], ["Se", "1b", "1/3", "2/3", 0.2798], ["Se", "1b", "1/3", "2/3", 0.4384]], "relaxed_in": "r²SCAN+rVV10", "starting_structure": "a calculated one from the Alexandria database"}, "values": {"plasma_frequency_eV": 1.76, "rms_fermi_velocity_1e5_m_per_s": 2.67, "resistivity_times_mean_free_path_1e-16_ohm_m2": 45.9, "lowest_plasma_frequency_eV": 0.08, "highest_plasma_frequency_eV": 2.15, "resistivity_times_mean_free_path_along_best_axis_1e-16_ohm_m2": 30.6, "resistivity_times_mean_free_path_along_worst_axis_1e-16_ohm_m2": null}, "ground_state": {"method": "r²SCAN+rVV10", "program": "dft", "energy_above_hull_meV_per_atom": 46, "magnetic_order": "antiferromagnetic", "kind_of_order_is_decided_in_this_method": false}, "notes_on_the_results": {"notes": ["The plasma frequency is 2.15 eV in the ab plane and 0.08 along c, with a root mean square of 1.76. On their own k-mesh, these sums have 0.41 states per eV and atom at the Fermi level.", "The resistivity times λ is 30.6 × 10⁻¹⁶ Ω m² in the ab plane and 11000 along c, with a harmonic mean of 45.9. A product of over 999 isn't given as a value, since it is only rough, and the k-mesh's noise can make it far too low.", "A plasma frequency under 0.2 eV may be mostly the k-mesh's noise.", "The remaining notes are on the crystal's structure and ground state.", "The crystal lies 46 meV per atom above another structure of this formula, one from our own calculations in space group C2/m.", "The magnetic order is undecided, since the lowest states are too close to rank with confidence.", "Spin–orbit coupling takes the ground state's density of states at the Fermi level from 0.42 to 0.63 per eV per atom. So large a change may come from a sharp peak, and is then unreliable."]}, "run_times": {"this_property": ["r²SCAN+rVV10 single point with band energies, 19 runs (18 atoms, 225 k-points, spin-polarised): from 35 s (bands at 27 k-points) to 5.5 min (bands at 478 k-points) on 16 vCPUs, summing to 66 min.", "BoltzTraP2, band interpolation and Boltzmann transport, 5 runs (18 atoms, 20 bands): from 4 s (61 irreducible k-points) to 12 s (1,206 irreducible k-points) on 4 vCPUs (Intel Xeon), summing to 33 s.", "BoltzTraP2, band interpolation and Boltzmann transport (18 atoms, 20 bands, 3,344 irreducible k-points): 52 s on 32 vCPUs (AMD EPYC).", "Together these used 18 vCPU-hours."]}}